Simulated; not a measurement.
{"formula": "KTeF6", "space_group": "R-3m", "property": "a calculation that gave no result", "of": {"calculation": "magnetocrystalline anisotropy", "settings": {"functional": "r2SCAN", "self-consistent": false}}, "method": {"name": "magnetocrystalline anisotropy, for the crystal as relaxed in r²SCAN", "program": "dft"}, "notes": ["The remaining notes are on the crystal's structure and ground state.", "r²SCAN can choose the wrong magnetic order, or give one to a crystal that really has none."], "caution": "The crystal's structure or ground state is in some doubt; see the notes after the results.", "structure": {"cell": {"a": 7.663, "c": 7.552}, "sites": [["K", "3a", 0, 0, 0], ["Te", "3b", 0, 0, 0.5], ["F", "18h", 0.118, 0.882, 0.656]], "relaxed_in": "r²SCAN", "starting_structure": "a calculated one from the Alexandria database"}, "ground_state": {"method": "r²SCAN", "program": "dft", "energy_above_hull_meV_per_atom": 93, "magnetic_order": "ferromagnetic", "kind_of_order_is_decided_in_this_method": false}, "notes_on_the_results": {"notes": ["The anisotropy is not settled, since second variation couldn't be solved, and self-consistent runs alone aren't made for an order of so low a symmetry. The finest k-mesh has 405 points, with a smearing of 0.1 eV.", "The remaining notes are on the crystal's structure and ground state.", "The crystal's relaxation began in space group C2/m with 8 atoms in the primitive cell, and ended within 0.03 Å of the higher symmetry of space group R-3m.", "The magnetic order is undecided, since a rougher run with opposed spins, which are slight within the atomic spheres, ended near or below parallel spins and wasn't followed up.", "In r²SCAN, a gap as narrow as this crystal's is often half the real one, or less.", "By the formula's charges, its Te has a partly filled s shell, so in the real crystal those ions may split into two valences, and have no moments. In our tests the lowest forms of BaBiO₃, SrBiO₃ and BiO₂ had two Bi sites and no moments."]}, "run_times": {"this_calculation": ["r²SCAN single point with force-theorem magnetic anisotropy, stopped by an error (8 atoms, 405 k-points, spin-polarised): 33 s on 16 vCPUs (Intel Xeon).", "r²SCAN single point (8 atoms, 405 k-points, spin-polarised): 11 s on 16 vCPUs (Intel Xeon).", "pymatgen, Ewald sums of magnetic dipoles: 1 s on 4 vCPUs (AMD EPYC).", "Together these used 12 vCPU-minutes."]}}